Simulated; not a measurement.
{"formula": "Cu2CdGeS4", "space_group": "Pmn2_1", "property": "the band gap in LAK, TASK, mTASK or HLE17, semilocal stand-ins for a hybrid", "method": {"name": "a meta-GGA made for gaps, starting from the crystal as relaxed in r²SCAN", "program": "VASP 6.6.1", "settings": {"functional": "HLE17"}, "run_in": "HLE17", "in_general": "Each meta-GGA is self-consistent on the ground state's structure and magnetic order, without spin–orbit coupling. Against measured gaps, our mean signed errors for s–p semiconductors and for insulators over 4.5 eV were: TASK +0.1 and −0.5 eV, mTASK +0.4 and +0.5, LAK −0.2 and −2.4, HLE17 −0.3 and −1.7, and r²SCAN −0.6 and −2.5. All were low for oxides with empty d shells, and TASK averaged −0.7 in oxides and fluorides. VASP gives the levels, and our own scripts find the band edges. Any check in GPAW calls Libxc through a wrapper of our own for LAK and HLE17, and makes some of its PAW files afresh.", "caveats": ["HLE17's authors scaled its exchange and correlation empirically, partly to match semiconductors' measured band gaps, and this crystal may have been among those used."]}, "values": {"band_gap_in_HLE17_in_eV": 1.05, "excess_of_the_least_direct_gap_over_the_band_gap_in_HLE17_in_eV": 0}, "structure": {"cell": {"a": 7.698, "b": 6.536, "c": 6.293}, "sites": [["Cu", "4b", 0.2494, 0.172, 0], ["Cd", "2a", 0, 0.3423, 0.498], ["Ge", "2a", 0, 0.6776, 0.9958], ["S", "2a", 0, 0.3451, 0.9027], ["S", "2a", 0, 0.7047, 0.3523], ["S", "4b", 0.2304, 0.8449, 0.863]], "relaxed_in": "r²SCAN", "starting_structure": "a measured one from the Crystallography Open Database"}, "notes_on_the_results": {"notes": ["Band gap in HLE17, by VASP, on the structure that r²SCAN gave: 1.05 eV, direct, at Γ.", "Band gap in r²SCAN itself, by our DFT code in the ground state: 0.81 eV, direct, at Γ."]}, "run_times": {"this_calculation": ["VASP, HLE17 ground state and band-edge search (16 atoms, 72 k-points): 9.3 min on 16 vCPUs (AMD EPYC)."]}}